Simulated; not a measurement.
{"formula": "CaAg2O4", "space_group": "I4_1/a", "property": "point defect", "of": {"defect": "O vacancy"}, "method": {"name": "HSE06 supercell at one k-point, with the atoms held where r²SCAN left them after a search in PBEsol, and corrected for its size", "program": "VASP 6.6.1, with our DFT code for the band gap and the permittivities, and pydefect 0.10.1 for the correction", "known_error": "Seven anion vacancies' levels were 0.5 eV from measured ones on average."}, "notes": ["Charges from +2 to −2 were calculated, in a supercell of 70 atoms whose images lie 10.1 Å apart. There, at one mean-value k-point, away from Γ, VASP relaxed ten defect structures with PBEsol, and then, with r²SCAN, the best at each charge that the defect held. A relaxation stops, often at its first step in the second functional, once it is predicted to gain under 4 meV more in the first or 8 meV in the second, and that gain is counted. One that runs out of steps may have up to 50 meV left. The size correction (after Kumagai and Oba) uses a static permittivity of 10.5 to 13.5 by axis.", "The remaining notes are on the crystal's structure and ground state.", "In our tests on oxides and fluorides of Cu or Ag that is beyond divalent, the gap in r²SCAN was typically 45 to 65% narrower than HSE06's, which may itself be too wide."], "caution": "Some of these results are doubtful; see the notes after them.", "values": {"host_band_gap_eV": 2.48, "stable_charges": [2, 1, 0, -1], "transition_levels": [{"charges": "+2/+1", "above_valence_band_eV": 0.46, "below_conduction_band_eV": 2.02}, {"charges": "+1/0", "above_valence_band_eV": 1.24, "below_conduction_band_eV": 1.24}, {"charges": "0/-1", "above_valence_band_eV": 2.03, "below_conduction_band_eV": 0.45}]}, "structure": {"origin_choice": 2, "cell": {"a": 5.939, "c": 10.056}, "sites": [["Ag", "8c", 0, 0, 0], ["Ca", "4b", 0, 0.25, 0.625], ["O", "16f", 0.1488, 0.0456, 0.8233]], "relaxed_in": "r²SCAN", "starting_structure": "a calculated one from the Materials Project"}, "ground_state": {"method": "r²SCAN", "program": "our DFT code", "energy_above_hull_meV_per_atom": 0, "magnetic_order": "none"}, "notes_on_the_results": {"notes": ["VASP then ran HSE06 on four of the defect's structures and on the perfect cell, with the atoms held. Those are the states that were stable in r²SCAN or might become so, and the hybrid hasn't tested any other charge. The valence-band top is the perfect cell's highest level, moved by r²SCAN's step from its k-point to the true top, and the gap of 2.5 eV is HSE06's by our DFT code.", "As the Fermi level rises through the gap, the defect's charge goes from +2 to +1, then 0, then −1. (+2/+1) lies 0.46 eV above the valence-band top and 2.02 eV below the conduction-band bottom. (+1/0) lies 1.24 eV above the valence-band top and 1.24 eV below the conduction-band bottom. (0/−1) lies 2.03 eV above the valence-band top and 0.45 eV below the conduction-band bottom.", "Counting from the valence-band top, the study from r²SCAN's energies, in the same gap, has (+2/+1) at 0.72 eV; (+1/0) at 1.29 eV; (0/−1) at 2.28 eV.", "At a charge of +2, its 2 nearest Ag (at first 2.00 Å away) move by under 0.05 Å on average. At a charge of +1, with one unpaired electron and 61% of the atoms' spin on two O, its 2 nearest Ag (at first 2.00 Å away) move about 0.05 Å inwards. At a charge of 0, its 2 nearest Ag (at first 2.00 Å away) move about 0.15 Å inwards. At a charge of −1, with one unpaired electron and 65% of the atoms' spin on two Ag and two O, its 2 nearest Ag (at first 2.00 Å away) move about 0.2 Å inwards.", "At a charge of +2, HSE06 leaves a force of 0.7 eV/Å, net of any in the perfect cell, on an atom, so that state might gain up to some tenths of an eV by relaxing.", "HSE06 often makes so wide a gap too narrow, by a few tenths of an eV or, in the widest, by over 2 eV, so levels may lie further from one edge or both than is given, and one just inside the true gap may be missed.", "The remaining notes are on the crystal's structure and ground state.", "Learned potentials relaxed some other structures of this formula and put them higher, and DFT didn't calculate them, so one may still be lower."]}, "run_times": {"this_property": ["Our DFT code, r²SCAN single point (14 atoms, 4×4×4 k-mesh): 6 s on 4 vCPUs (Intel Xeon Platinum 8488C).", "Our DFT code, HSE06 single point with band energies (14 atoms, 5×5×5 k-mesh, bands at 2 k-points): 89 s on 16 vCPUs (Intel Xeon).", "Our DFT code, r²SCAN single point with band energies (14 atoms, 5×5×5 k-mesh, bands at 4 k-points): 15 s on 4 vCPUs (Intel Xeon).", "Our DFT code, r²SCAN DFPT Γ-point phonons, permittivity and Born charges with their ground state (14 atoms, 128 k-points, further k-points of its own for the field's response): 41 s on 16 vCPUs (AMD EPYC).", "pydefect, finite-size charge corrections, 15 runs: 1 to 3 s each on 4 vCPUs, summing to 30 s.", "Its runs, timed or not, include those on the perfect crystal, and the semilocal search for the defect's structures."]}}